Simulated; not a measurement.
{"formula": "AgPbOBr", "space_group": "P4/nmm", "property": "Bader charges", "method": {"name": "r²SCAN+rVV10, with Bader's analysis of the density", "program": "our DFT code", "known_error": "In our tests on over 100 crystals, our DFT code's and VASP's mean charges of an element differed by 0.01 e in the median, and by about 0.3 e at most, in perchlorates, where our DFT code's match a calculation with all the electrons."}, "notes": ["A Bader charge is not an oxidation state: in a salt it's usually smaller, and in an alloy it also counts how the atoms share the space.", "Our own script averages the atoms' charges, and gives any maximum of the density on a bond between two like atoms of a non-metal or metalloid to those atoms.", "The values leave out spin–orbit coupling.", "The remaining notes are on the crystal's structure and ground state.", "r²SCAN+rVV10 puts Cu's and Ag's filled d levels too high, so such a compound's gap is typically 0.8 to 1.5 eV too narrow, and can close."], "structure": {"origin_choice": 2, "cell": {"a": 3.914, "c": 13.8}, "sites": [["Ag", "2c", 0.25, 0.25, 0.4228], ["Pb", "2c", 0.25, 0.25, 0.9118], ["O", "2a", 0.75, 0.25, 0], ["Br", "2c", 0.25, 0.25, 0.6247]], "relaxed_in": "r²SCAN+rVV10", "starting_structure": "a calculated one from the Materials Project"}, "values": {"mean_charges_e": {"Ag": 0.5, "Pb": 1.24, "O": -1.22, "Br": -0.52}, "mean_basin_volumes_Å3": {"Ag": 21.3, "Pb": 32.4, "O": 14.1, "Br": 32.6}}, "ground_state": {"method": "r²SCAN+rVV10", "program": "our DFT code", "energy_above_hull_meV_per_atom": 86, "magnetic_order": "none"}, "notes_on_the_results": {"notes": ["The basins leave out 5% of the cell, where the density is under 0.001 electrons per bohr³."]}, "run_times": {"this_property": ["Our DFT code, r²SCAN+rVV10 single point with Bader charges (8 atoms, 196 k-points): 16 s on 4 vCPUs (AMD EPYC)."]}}